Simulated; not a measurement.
{"material": "amorphous SiO₂/largely crystalline HfO₂ with an oxide layer of 75% Dy and 25% Rb", "family": "dipole layers between amorphous silica and largely crystalline hafnia", "design": {"dopant": "Rb", "codopant": "Dy", "share": 75}, "added_cations_1e14_per_cm2": {"Dy": 5.44, "Rb": 1.81}, "method": "Learned potentials made this structure. NEP89 quenched the two films, and PET-MAD relaxed them, and then, with every mass set to 25 u, melted the middle of the stack at 5000 K, held it at 3200 K for 4.5 ps, cooled it to 1400 K in 9 ps and then to 100 K, and relaxed it. r²SCAN in our DFT code at 500 eV (PAW, Γ point, dipole correction) then relaxed it for up to 12 steps, towards 0.12 eV/Å. Atoms tagged 0 stayed where the potentials put them, and those tagged 2 moved as one body. The undoped stacks' and crystalline oxides' values were calculated beforehand in our DFT code, with the same PAW files. A threshold shift is the vacuum step of a blank, which is the same stack with a layer of HfO₂, less this stack's. The learned potential is poor for open 4f shells, so it melted Y in place of Dy, and only the DFT relaxation tells the two apart. There Dy is trivalent, with its 4f electrons held in the core, so their levels are left out of the gap.", "check_against_measurements": "This method missed its check: for six elements, differences between mean shifts were 0.32 V off, where 0.25 was allowed and predicting no change gives 0.44. That supports a large change's direction, and not its size. The other quantities are unchecked. Measured with Dy alone, in other stacks: about −0.25 V from a 1 nm cap, of which an unknown share reached the interface (Van Elshocht et al., Journal of Vacuum Science and Technology B 27, 209, 2009). No measured shift was compared for Rb.", "limits": "There is no silicon channel, gate metal or fixed charge, and the layer was put at the interface by hand. The potentials have no explicit long-range electrostatics. PET-MAD's energies favour large dipoles more than r²SCAN's do, so it probably exaggerates differences between layers. The slab's free faces can set its gap. The melt's height is fixed by an assumed volume for each oxide, which the added thickness mostly repeats.", "note": "This is one small glass. Its step scatters from glass to glass by 0.6 to 1.2 V, depending on the layer, so only the mean of many is a prediction. A state's shares are as our DFT code divides it among the atoms, and another division would give other shares.", "caution": "Some of these results are doubtful; see the notes after them.", "zero_of_the_shifts": "The blank only adds HfO₂ to HfO₂, which should shift nothing, yet its vacuum step lies 0.26 ± 0.05 V from that of the stack with no layer, for an unknown cause. So the zero of these shifts is unsure by about that much, and those from the blank were mostly more negative than the measured ones.", "threshold_shift_of_all_cells_V": {"mean": -0.789, "standard_error": 0.092, "cells": 127, "mean_from_the_stack_with_no_layer": -0.521}, "r2SCAN": {"vacuum_step_hafnia_less_silica_eV": -0.579, "slab_gap_eV": 4.073, "highest_filled_state_shares": {"O": 0.93, "Si": 0.0, "Hf": 0.01, "Rb": 0.01, "Dy": 0.05}, "lowest_empty_state_shares": {"O": 0.6, "Si": 0.33, "Hf": 0.01, "Rb": 0.02, "Dy": 0.03}, "threshold_shift_V": -0.592, "largest_force_left_eV_per_angstrom": 0.312, "dopants": {"Dy": {"effective_coordination_number": 4.85, "oxygen_bond_angstrom": 2.227, "share_of_its_oxygens_on_Si": 0.27, "share_of_its_oxygens_on_Hf": 0.64}, "Rb": {"effective_coordination_number": 5.1, "oxygen_bond_angstrom": 2.934, "share_of_its_oxygens_on_Si": 0.67, "share_of_its_oxygens_on_Hf": 0.17}}, "Si_O_Si_bridges": 45, "oxygens_on_one_Si": 7, "O_O_bonds": 0}, "structure_from_the_learned_potentials": {"cell_angstrom": [10.5, 10.5, 29.0], "elements": "O O O O O Si Si O O O O O O O Si O O Si O O O Si Si Si Si O O Si O O O Si O Si O O O O O O O Si O O O Si O Si O O Si Si O O Si O Si O O Si Si O O O Si O Si O O Si O Si Hf Hf Hf Hf Hf O O O O Hf O O Hf O Hf Hf Hf O O O O Hf O Hf O O O O O O O O O O O O O O O Hf Hf O Hf O Hf O O O Hf O Hf O O O O Hf O Hf O Hf Hf Hf O O O O O O O O O Hf O O O O Rb O Rb Dy Dy O O Dy O O Dy Dy Dy O", "tags": "111011110011111000011110100010110000011011011000010000010010110001100001212121212122212122111222111222212211211212212212111122111111212212212211111111111111111111", "positions_angstrom": [[3.433, 9.738, 12.793], [2.588, 9.789, 10.546], [2.106, 3.825, 9.725], [6.349, 4.383, 5.644], [7.112, 8.969, 9.21], [4.244, 8.334, 12.92], [2.509, 2.118, 9.558], [4.958, 7.786, 11.523], [3.03, 7.819, 5.997], [0.044, 4.913, 8.375], [10.261, 0.307, 9.821], [7.792, 3.567, 12.033], [8.523, 9.859, 11.53], [5.968, 5.318, 11.45], [2.252, 0.164, 12.024], [4.617, 9.996, 6.165], [5.6, 1.878, 5.651], [1.66, 4.864, 8.431], [2.139, 3.711, 7.399], [3.183, 7.187, 13.357], [7.555, 7.445, 11.321], [9.331, 3.245, 11.439], [2.511, 9.748, 8.954], [7.954, 4.515, 5.909], [6.088, 6.798, 10.901], [3.749, 8.804, 8.346], [10.024, 2.492, 7.33], [2.183, 3.877, 5.778], [9.22, 3.218, 9.788], [4.959, 3.397, 7.724], [0.664, 10.107, 12.224], [2.558, 6.341, 14.612], [3.728, 3.622, 5.348], [8.817, 10.15, 6.045], [9.662, 0.844, 5.313], [1.021, 2.878, 5.183], [1.15, 9.013, 8.343], [4.924, 3.184, 12.28], [6.164, 6.634, 9.268], [2.187, 6.271, 7.836], [2.708, 4.759, 14.102], [6.22, 3.703, 11.481], [5.723, 0.973, 8.123], [9.55, 8.33, 9.737], [1.959, 1.64, 11.016], [6.803, 7.678, 8.196], [1.872, 5.429, 5.369], [10.202, 9.527, 8.827], [5.679, 7.827, 7.026], [2.29, 1.353, 13.341], [5.149, 3.364, 6.096], [10.038, 2.383, 5.702], [9.385, 9.998, 7.546], [8.171, 4.303, 7.524], [5.798, 0.552, 6.541], [4.085, 2.156, 9.811], [9.48, 3.697, 8.272], [8.848, 3.365, 5.162], [2.332, 0.874, 8.484], [4.233, 8.568, 6.831], [8.129, 8.693, 10.466], [0.07, 4.059, 12.016], [7.244, 10.468, 6.161], [8.555, 5.945, 5.392], [9.135, 7.288, 6.111], [6.4, 3.026, 9.966], [5.382, 2.374, 8.903], [8.223, 7.359, 7.47], [0.26, 7.228, 6.289], [1.817, 6.752, 6.324], [8.934, 8.699, 5.31], [9.917, 0.25, 11.41], [0.96, 1.266, 23.401], [5.171, 4.726, 19.7], [3.555, 3.016, 22.316], [10.427, 8.265, 19.632], [8.803, 6.516, 22.293], [6.558, 1.423, 18.125], [2.438, 4.764, 22.021], [6.371, 3.009, 20.077], [7.683, 4.767, 22.009], [2.521, 2.973, 18.412], [4.926, 3.02, 23.79], [7.368, 10.01, 23.826], [6.22, 1.264, 23.413], [8.93, 8.295, 18.05], [3.556, 6.518, 22.314], [7.798, 3.058, 18.636], [8.801, 10.016, 22.292], [2.112, 3.013, 23.838], [5.394, 8.475, 14.07], [1.17, 8.394, 17.873], [3.865, 8.372, 18.225], [6.22, 4.766, 23.41], [10.17, 3.015, 23.768], [0.964, 4.763, 23.403], [1.329, 1.227, 18.022], [2.852, 2.7, 16.348], [3.85, 6.439, 20.111], [4.965, 1.272, 21.831], [4.965, 8.266, 21.83], [7.369, 6.516, 23.824], [2.11, 6.516, 23.83], [3.863, 10.01, 20.204], [7.684, 8.265, 22.006], [10.212, 1.269, 21.812], [9.071, 3.009, 20.177], [1.081, 2.955, 19.937], [10.213, 8.27, 21.813], [5.683, 2.637, 15.528], [1.095, 9.976, 19.886], [6.222, 8.263, 23.408], [7.766, 6.377, 18.491], [7.368, 3.017, 23.826], [0.964, 8.267, 23.401], [1.03, 6.57, 19.774], [3.553, 10.019, 22.313], [4.924, 10.019, 23.785], [3.831, 3.005, 20.151], [2.109, 10.016, 23.834], [2.575, 9.969, 18.367], [9.039, 6.576, 20.126], [5.245, 1.238, 19.788], [6.365, 6.537, 19.911], [10.171, 6.517, 23.768], [4.924, 6.517, 23.79], [3.972, 4.54, 18.065], [5.093, 8.182, 19.741], [6.351, 9.822, 19.513], [6.649, 8.186, 15.609], [3.487, 6.346, 15.953], [0.049, 4.777, 19.65], [8.801, 3.016, 22.293], [10.5, 1.233, 19.666], [2.437, 1.268, 22.018], [10.212, 4.764, 21.815], [9.068, 1.367, 18.147], [2.439, 8.269, 22.02], [4.963, 4.77, 21.83], [9.039, 10.051, 20.062], [10.168, 10.022, 23.767], [7.684, 1.265, 22.015], [1.09, 6.899, 14.946], [7.885, 10.205, 18.27], [3.932, 1.212, 18.314], [9.512, 1.689, 11.962], [1.357, 4.616, 18.076], [6.605, 4.664, 18.15], [10.198, 6.771, 12.492], [8.39, 7.622, 15.114], [8.043, 1.469, 14.352], [2.627, 3.336, 12.422], [10.294, 8.312, 16.01], [6.909, 9.994, 16.372], [6.387, 7.358, 17.368], [5.017, 0.899, 16.402], [9.079, 4.753, 18.209], [3.044, 10.243, 16.343], [1.587, 1.011, 15.492], [4.268, 4.183, 15.814], [2.604, 6.495, 18.108], [10.344, 10.311, 15.5]]}, "structure_after_r2SCAN": {"cell_angstrom": [10.5, 10.5, 29.0], "elements": "O O O O O Si Si O O O O O O O Si O O Si O O O Si Si Si Si O O Si O O O Si O Si O O O O O O O Si O O O Si O Si O O Si Si O O Si O Si O O Si Si O O O Si O Si O O Si O Si Hf Hf Hf Hf Hf O O O O Hf O O Hf O Hf Hf Hf O O O O Hf O Hf O O O O O O O O O O O O O O O Hf Hf O Hf O Hf O O O Hf O Hf O O O O Hf O Hf O Hf Hf Hf O O O O O O O O O Hf O O O O Rb O Rb Dy Dy O O Dy O O Dy Dy Dy O", "tags": "111011110011111000011110100010110000011011011000010000010010110001100001212121212122212122111222111222212211211212212212111122111111212212212211111111111111111111", "positions_angstrom": [[3.226, 9.353, 12.742], [2.661, 9.801, 10.479], [2.122, 3.842, 9.705], [6.349, 4.383, 5.644], [7.076, 8.965, 9.204], [4.16, 8.039, 12.777], [2.463, 2.113, 9.517], [4.826, 7.619, 11.318], [3.03, 7.819, 5.997], [0.044, 4.913, 8.375], [10.253, 0.313, 9.793], [7.855, 3.535, 12.016], [8.504, 9.881, 11.497], [6.012, 5.251, 11.414], [2.259, -0.004, 11.961], [4.617, 9.996, 6.165], [5.6, 1.878, 5.651], [1.66, 4.864, 8.431], [2.139, 3.711, 7.399], [3.236, 6.787, 13.212], [7.484, 7.458, 11.296], [9.384, 3.235, 11.416], [2.519, 9.769, 8.896], [7.954, 4.515, 5.909], [6.077, 6.719, 10.824], [3.749, 8.804, 8.346], [10.024, 2.492, 7.33], [2.183, 3.877, 5.778], [9.218, 3.178, 9.766], [4.959, 3.397, 7.724], [0.651, 10.036, 12.157], [2.608, 5.964, 14.491], [3.728, 3.622, 5.348], [8.817, 10.15, 6.045], [9.662, 0.844, 5.313], [1.021, 2.878, 5.183], [1.15, 9.013, 8.343], [5.061, 3.092, 12.314], [6.217, 6.554, 9.203], [2.187, 6.271, 7.836], [2.763, 4.385, 14.027], [6.309, 3.644, 11.475], [5.723, 0.973, 8.123], [9.524, 8.335, 9.727], [1.848, 1.609, 10.92], [6.803, 7.678, 8.196], [1.872, 5.429, 5.369], [10.202, 9.527, 8.827], [5.679, 7.827, 7.026], [2.514, 1.161, 13.166], [5.149, 3.364, 6.096], [10.038, 2.383, 5.702], [9.385, 9.998, 7.546], [8.171, 4.303, 7.524], [5.798, 0.552, 6.541], [4.047, 2.178, 9.822], [9.48, 3.697, 8.272], [8.848, 3.365, 5.162], [2.358, 0.88, 8.411], [4.233, 8.568, 6.831], [8.097, 8.699, 10.462], [0.097, 4.094, 11.927], [7.244, 10.468, 6.161], [8.555, 5.945, 5.392], [9.135, 7.288, 6.111], [6.412, 2.973, 9.957], [5.362, 2.366, 8.91], [8.223, 7.359, 7.47], [0.26, 7.228, 6.289], [1.817, 6.752, 6.324], [8.934, 8.699, 5.31], [9.916, 0.247, 11.38], [0.954, 0.784, 23.157], [5.195, 4.283, 19.455], [3.549, 2.534, 22.072], [10.406, 7.78, 19.381], [8.797, 6.034, 22.049], [6.572, 0.916, 17.907], [2.432, 4.283, 21.776], [6.374, 2.529, 19.853], [7.678, 4.285, 21.764], [2.551, 2.535, 18.19], [4.92, 2.538, 23.545], [7.362, 9.528, 23.582], [6.214, 0.782, 23.168], [8.923, 7.831, 17.739], [3.55, 6.036, 22.069], [7.796, 2.544, 18.409], [8.795, 9.534, 22.048], [2.106, 2.532, 23.593], [5.4, 8.228, 13.807], [1.184, 7.932, 17.656], [3.91, 7.934, 17.954], [6.214, 4.284, 23.165], [10.164, 2.534, 23.524], [0.958, 4.281, 23.159], [1.365, 0.801, 17.779], [2.975, 2.31, 16.153], [3.855, 5.982, 19.894], [4.959, 0.79, 21.587], [4.96, 7.784, 21.585], [7.363, 6.034, 23.58], [2.105, 6.034, 23.586], [3.822, 9.559, 19.964], [7.678, 7.783, 21.761], [10.206, 0.787, 21.567], [9.078, 2.534, 19.939], [1.089, 2.493, 19.705], [10.207, 7.788, 21.569], [5.78, 2.175, 15.402], [1.078, 9.517, 19.626], [6.216, 7.781, 23.164], [7.819, 5.823, 18.036], [7.362, 2.535, 23.582], [0.958, 7.785, 23.156], [1.027, 6.104, 19.55], [3.547, 9.537, 22.068], [4.918, 9.537, 23.54], [3.843, 2.547, 19.903], [2.104, 9.535, 23.589], [2.57, 9.519, 18.11], [9.021, 6.064, 19.816], [5.244, 0.774, 19.551], [6.322, 6.211, 19.305], [10.165, 6.035, 23.523], [4.918, 6.036, 23.545], [3.992, 4.126, 17.857], [5.031, 7.769, 19.543], [6.332, 9.348, 19.3], [6.87, 7.793, 15.086], [3.546, 5.969, 15.811], [0.037, 4.309, 19.404], [8.796, 2.535, 22.049], [10.516, 0.774, 19.422], [2.431, 0.786, 21.774], [10.207, 4.282, 21.571], [9.078, 0.866, 17.916], [2.434, 7.788, 21.776], [4.957, 4.289, 21.586], [9.032, 9.548, 19.83], [10.162, 9.54, 23.522], [7.678, 0.783, 21.77], [1.145, 6.538, 14.793], [7.883, 9.711, 18.071], [3.954, 0.739, 18.068], [9.572, 1.683, 11.964], [1.371, 4.166, 17.854], [6.607, 4.125, 17.922], [10.276, 6.742, 12.338], [8.642, 7.72, 14.44], [8.221, 1.193, 14.388], [2.841, 3.164, 12.281], [10.375, 8.039, 15.753], [6.884, 9.418, 16.231], [6.88, 6.322, 16.346], [5.062, 0.4, 16.17], [9.105, 4.206, 17.909], [3.035, 9.816, 16.097], [1.695, 0.702, 15.283], [4.424, 3.802, 15.658], [2.605, 6.055, 17.895], [10.433, 10.061, 15.348]]}, "notes_on_the_results": {"known_limit": "Where our DFT code holds a lanthanide's 4f shell in the core, it uses pslibrary's PAW files with an added f projector. That projector was set by agreement with VASP, so a repeat in VASP isn't wholly independent. "}, "run_times": ["melt and quench of 2 cells with the learned potential PET-MAD, 64 runs (162 atoms): 2,013 to 7,165 s each on 4 vCPUs (AMD EPYC, Intel Xeon).", "r²SCAN relaxation in our DFT code, 127 runs (162 atoms): 134 to 1,082 s each on 16 vCPUs (AMD EPYC, Intel Xeon).", "HSE06 single point in our DFT code, 4 runs (162 atoms): 441 to 840 s each on 16 vCPUs (AMD EPYC, Intel Xeon)."]}